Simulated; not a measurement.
{"formula": "HfSeS", "space_group": "C2/m", "property": "spin–orbit splittings at the band edges", "method": {"name": "r²SCAN with spin–orbit coupling", "program": "dft", "known_error": "In our tests on 11 semiconductors with no atom heavier than tellurium, r²SCAN's split-off energies were typically 5% under the measured ones (in Carrier and Wei, arXiv:cond-mat/0403409), while its gaps are usually too narrow, and its spin splittings have had only one test against measurement (Sakano et al., arXiv:1205.3005)."}, "notes": ["The bands, and so the gap, were made self-consistent with spin–orbit coupling, with no atom moved.", "The crystal has an inversion, which with time reversal keeps every level twofold, so no band's spins are split.", "Coordinates of k are in the reciprocal axes of the conventional cell."], "caution": "The crystal's structure or ground state is in some doubt; see the notes after the results.", "values": {"r²SCAN_gap_without_the_coupling_eV": 0.83, "r²SCAN_gap_with_the_coupling_eV": 0.75, "valence_top_at": "Γ", "conduction_bottom_at": "zone-boundary point k = (1, 0, 0)", "valence_split_off_energy_eV": 0.39, "valence_spin_splitting_meV": 0, "valence_spin_splitting_coefficient_α_eV_Å": 0, "conduction_spin_splitting_meV": 0, "conduction_spin_splitting_coefficient_α_eV_Å": 0}, "structure": {"cell": {"a": 12.631, "b": 3.69, "c": 6.39, "beta": 98.25}, "sites": [["Hf", "2a", 0, 0, 0], ["Hf", "2d", 0, 0.5, 0.5], ["Se", "4i", 0.1277, 0, 0.3701], ["S", "4i", 0.388, 0, 0.1356]], "relaxed_in": "r²SCAN+rVV10", "starting_structure": "a calculated one from the Alexandria database"}, "ground_state": {"method": "r²SCAN+rVV10", "program": "dft", "energy_above_hull_meV_per_atom": 12, "magnetic_order": "none"}, "notes_on_the_results": {"notes": ["Without the coupling, the valence edge at Γ has three levels within 242 meV. With it, the second pair of levels there lies 174 meV lower than the first, and the third 509 meV lower. That fits one threefold level which the crystal field has split, with a split-off energy of 388 meV, though the levels' orbitals weren't examined.", "Without the coupling, the conduction edge isn't a threefold level that lies clear of the other bands, so it gets no split-off energy.", "The remaining notes are on the crystal's structure and ground state.", "Another structure of this formula, one from the Materials Project in space group P3m1, lies 10 meV per atom below the crystal.", "At its size, the gap in r²SCAN+rVV10 is typically 20 to 40% too narrow, by our tests, and can be under half the real one."]}, "run_times": {"this_property": ["r²SCAN single point, 2 runs (6 atoms): 7 s (72 k-points) and 14 s (270 k-points) on 4 vCPUs (AMD EPYC).", "r²SCAN single point with band energies (6 atoms, 160 k-points, bands at 234 k-points): 7 s on 16 vCPUs (AMD EPYC).", "r²SCAN single point with band energies (6 atoms, 160 k-points, bands at 10 k-points): 12 s on 4 vCPUs (AMD EPYC).", "r²SCAN+SOC single point with band energies (6 atoms, 120 k-points, with a search for the band edges over many further k-points): 11 s on 16 vCPUs (AMD EPYC).", "Together these used 7.0 vCPU-minutes."]}}